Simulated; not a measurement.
{"formula": "Y3Zn4Ga4", "space_group": "Immm", "property": "plasma frequency and Fermi velocity", "method": {"name": "r²SCAN", "program": "The DFT code and BoltzTraP2 26.3.1", "known_error": "In our tests on 28 metals, its plasma frequencies missed the measured ones by 13% in the median and were mostly too high, most of all in the magnets Fe and FeSn, at 1.7 and 2.6 times the measured."}, "notes": ["BoltzTraP2 interpolated the bands from 9126 irreducible k-points. The sums over the Fermi surface are at 300 K, without spin–orbit coupling. The plasma frequency is Drude's, unscreened. All electrons are taken to have one mean free path λ, which isn't calculated. Correlations that make electrons heavier are left out."], "values": {"plasma_frequency_eV": 4.16, "rms_fermi_velocity_1e5_m_per_s": 5.37, "resistivity_times_mean_free_path_1e-16_ohm_m2": 16.3, "lowest_plasma_frequency_eV": 2.77, "highest_plasma_frequency_eV": 5.21, "resistivity_times_mean_free_path_along_best_axis_1e-16_ohm_m2": 9.95, "resistivity_times_mean_free_path_along_worst_axis_1e-16_ohm_m2": 37.2}, "structure": {"cell": {"a": 3.96, "b": 4.217, "c": 25.457}, "sites": [["Y", "2a", 0, 0, 0], ["Y", "4j", 0.5, 0, 0.3521], ["Zn", "4i", 0, 0, 0.252], ["Zn", "4j", 0.5, 0, 0.0955], ["Ga", "4i", 0, 0, 0.4511], ["Ga", "4j", 0.5, 0, 0.1905]], "relaxed_in": "r²SCAN", "starting_structure": "a calculated one from the Alexandria database"}, "ground_state": {"method": "r²SCAN", "program": "dft", "energy_above_hull_meV_per_atom": 35, "magnetic_order": "none"}, "notes_on_the_results": {"notes": ["The plasma frequency is 5.21 eV along a, 4.13 along b and 2.77 along c, with a root mean square of 4.16. On their own k-mesh, these sums have 0.44 states per eV and atom at the Fermi level.", "The resistivity times λ is 9.95 × 10⁻¹⁶ Ω m² along a, 17.6 along b and 37.2 along c, with a harmonic mean of 16.3.", "The remaining notes are on the crystal's structure and ground state.", "The crystal lies 35 meV per atom above another structure of this formula, one built by analogy with a form of Dy₃Zn₄Ga₄, in space group Immm too but with its atoms arranged differently."]}, "run_times": {"this_property": ["r²SCAN single point with band energies, 15 runs (11 atoms, 200 k-points): from 6 s (bands at 86 k-points) to 60 s (bands at 2,281 k-points) on 16 vCPUs, summing to 7.5 min.", "BoltzTraP2, band interpolation and Boltzmann transport, 4 runs (11 atoms, 8 bands): from 6 s (86 irreducible k-points) to 10 s (1,149 irreducible k-points) on 4 vCPUs (Intel Xeon), summing to 32 s.", "BoltzTraP2, band interpolation and Boltzmann transport, 2 runs (11 atoms, 8 bands): 38 s (3,338 irreducible k-points) and 6.3 min (9,126 irreducible k-points) on 32 vCPUs (AMD EPYC).", "Together these used 5.7 vCPU-hours."]}}